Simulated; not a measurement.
{"formula": "Pd9Sn2Te", "space_group": "P4/mmm", "property": "orbital make-up of the electronic states", "method": {"name": "r²SCAN, with Löwdin's projections of the states", "program": "our DFT code", "known_error": "In our tests on 61 crystals, our DFT code and VASP agreed within 0.05 eV on a centre and 1 point on a share nine times in ten, but another choice of orbitals often changes a share by 10 to 60% of itself, and typically moves a centre by 0.1 eV, or by 0.3 for an early metal's d and 0.7 for a metal's p."}, "notes": ["Our DFT code projects the states on free atoms' orbitals, made orthogonal by Löwdin's method, and our own script averages over energy, so counts and shares are approximate.", "A shell's centre is the mean energy of the middle 80% of its filled states, over all its element's atoms, and its marks are the means around their 10% and 90% points. Its count includes its share of the bonds, so a formally empty shell has one too.", "Energies are from the Fermi level, and states are counted down to −12 eV, or −17 for Sn 5s, Sn 5p, Te 5s and Te 5p. A shell may have gaps between its marks, so its centre is a mean and needn't be a level. Weight in a distant band can pull a mark far out, and the centre too.", "Densities of states are of both spins, and are converged to about 5%, except beside narrow peaks and in dips. Those at the Fermi level are averaged over about 0.1 eV, so beside a steep edge they take in its tail.", "The rest of the states lies in shells that aren't named, such as most elements' outer s, or in no orbital, as between the atoms. Most metals' empty p shells aren't projected on, so their neighbours' counts and shares take in part of that weight.", "These states are calculated without spin–orbit coupling, which would split Sn 5p and Te 5p."], "values": {"filled_shells": {"Pd 4d": {"electrons_per_atom": 9.4, "centre_eV": -2.93, "lower_mark_eV": -4.9, "upper_mark_eV": -1.2}, "Sn 5s": {"electrons_per_atom": 1.4, "centre_eV": -7.92, "lower_mark_eV": -9.7, "upper_mark_eV": -1.2}, "Sn 5p": {"electrons_per_atom": 2.4, "centre_eV": -4.52, "lower_mark_eV": -6.1, "upper_mark_eV": -1.9}, "Te 5s": {"electrons_per_atom": 1.8, "centre_eV": -12.37, "lower_mark_eV": -13.5, "upper_mark_eV": -3.4}, "Te 5p": {"electrons_per_atom": 3.9, "centre_eV": -5.24, "lower_mark_eV": -6.8, "upper_mark_eV": -1.0}}, "states_at_the_fermi_level_per_eV_per_atom": 0.39, "mean_states_per_eV_per_atom_in_ranges_from_the_fermi_level": {"−1.5 to 0 eV": 0.79, "−0.3 to 0 eV": 0.37, "0 to 0.3 eV": 0.54, "0 to 1.5 eV": 0.41}, "shares_at_the_fermi_level_percent": {"Pd 4d": 55, "Te 5p": 19, "Sn 5p": 10, "Sn 5s": 2, "Te 5s": 1, "the rest": 13}, "states_at_the_fermi_level_per_eV_per_atom_of_its_element": {"Pd 4d": 0.29, "Sn 5s": 0.041, "Sn 5p": 0.23, "Te 5s": 0.047, "Te 5p": 0.9}}, "structure": {"cell": {"a": 4.025, "c": 12.058}, "sites": [["Pd", "1a", 0, 0, 0], ["Pd", "2e", 0, 0.5, 0.5], ["Pd", "2g", 0, 0, 0.3349], ["Pd", "4i", 0, 0.5, 0.172], ["Sn", "2h", 0.5, 0.5, 0.3355], ["Te", "1c", 0.5, 0.5, 0]], "relaxed_in": "r²SCAN", "starting_structure": "a calculated one from the Alexandria database"}, "ground_state": {"method": "r²SCAN", "program": "our DFT code", "energy_above_hull_meV_per_atom": 41, "magnetic_order": "none"}, "notes_on_the_results": {"notes": ["Within 1.5 eV of the Fermi level the density of states, per eV and atom and averaged over about 0.1 eV, is highest (1.72) at the lower end of that range. Within 1.5 eV of the Fermi level it is lowest (0.27) at the upper end of that range."]}, "run_times": {"this_property": ["Our DFT code, r²SCAN single point with density of states (12 atoms, 243 k-points, 1,536-point k-mesh for the density of states): 25 s on 16 vCPUs (AMD EPYC)."]}}